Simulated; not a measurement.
{"pair": "Nb–Os", "atomic_numbers": [41, 76], "series": ["Short-range repulsion between Nb and another atom", "Short-range repulsion between Os and another atom"], "about": "The energy of two neutral atoms as they're pushed together, over that of the separate atoms in the same method. It sets how an ion scatters and slows in plasma etching, sputtering and implantation. Each value is that of the lowest electronic state found with the nuclei at rest. A real collision can be too fast to stay in that state, and can eject electrons, and in a solid the neighbours change the last few eV.", "method": "All-electron calculations in PySCF, spin-unrestricted, with scalar relativity (spin-free X2C), Gaussian nuclei, density fitting and no spin–orbit coupling. The basis is Dyall's uncontracted all-electron triple-zeta one, to which we added even-tempered diffuse functions, and d and f functions in its gaps. It has no counterpoise correction. Of the functionals, r²SCAN is the main one, and only ωB97M-V has a term for dispersion.", "search": "At each distance r²SCAN searched the spins and the numbers of filled σ, π, δ and φ orbitals, in the like double-zeta basis, with real orbitals and the symmetry C2v. It moved one electron at a time, tried the neighbouring distances' configurations and orbitals, and tried opposite spins on the two atoms. The other methods ranked up to twelve of its configurations within 2 eV of its lowest, in that basis. Its own lowest few and each of theirs were then run in the triple-zeta basis, where each method gives its lowest. They all start from r²SCAN's orbitals, so they can miss a state that it puts higher or lacks, as where Hartree–Fock would part the two spins further, or slide into another of the same symmetry. No solution's stability was tested, so one may be a saddle point, and too high. For each free atom, up to eight within 2 eV were run in every method. A d-block atom was also run from every high-spin filling of its s and d orbitals, and of their hybrids. Under about 100 eV, Hartree–Fock then made a like search of its own for the pair, and gives the lower of its two results. MP2 and CCSD(T) weren't run on that search's states.", "correlated_methods": "CCSD(T) is unrestricted MP2 in the triple-zeta basis, plus the difference between CCSD(T) and MP2 in the double-zeta one, without its highest empty orbitals. For the pair it's the lowest over the configurations that are lowest in r²SCAN, ωB97M-V or MP2. A run with an amplitude over 0.6 has broken down, and isn't counted, for the pair or for an atom. CCSD(T) also needs the same Hartree–Fock determinant in both bases. So under 100 eV it isn't given where a jump in the difference between their MP2 correlation energies suggests otherwise, as at about 0.2% of points. MP2 and CCSD(T) correlate the outer 43 of the 117 electrons, and are given only at distances where a gap still lies between those and the rest. In MP2 tests of four heavy pairs that freeze shallow shells, that raised the repulsion by up to 4% at 20 to 110 eV, and by up to 16% at a few eV.", "formulas": "ZBL, Kr–C and Molière aren't calculations of this pair. They're the general screened Coulomb formulas that simulators of sputtering and implantation use, with the last two on Firsov's screening length, as in SDTrimSP's manual (Mutzke et al., report IPP 2019-02).", "numerical_checks": "A sample of 89 pairs was searched again, about twice as widely. Atoms with open d shells are the hardest to search, and there is one such atom in 39 of those pairs, and two in 14. Of the sample's 1845 distances, the second search was over 0.05 eV lower at 5 (at worst by 0.08 eV, for Mg–La at 2.2 Å, or 4% of its energy of 2.11 eV), and the first at 4 (at worst by 0.12 eV, for Br–Zr at 2 Å, or 7.1% of its energy of -1.67 eV). At 24 test geometries of 12 pairs, a much finer grid, exact integrals on the same density, and dropping fewer nearly dependent functions each moved r²SCAN's repulsion by at most 0.004 eV, and at most 0.7%.", "lab_check": "This sort of pair hasn't been checked against measurements, which we have only for pairs of noble gases. Pairs of noble gases missed our check against 26 curves of 14 pairs, which were fitted to the scattering of fast beams between 1954 and 1974, and mostly come from one review (Leonas, Sov. Phys. Usp. 15, 266 (1973)). At the middles of those curves, from 0.4 to 78 eV, r²SCAN's closest approach is off by a mean 5.4% (the mark was 5%, the signed mean is +3.7% and the worst 13%), CCSD(T)'s by 5.4% and the ZBL formula's by 9.7%. In its changes between pairs, of a mean 0.61 Å, r²SCAN is off by 21% (the mark was a third), with the right sign in 219 of the 222 over 0.1 Å.", "doubts": ["All the methods lack spin–orbit coupling, which is strong in Os. In rough tests of six pairs with W, Pt, Pb or Bi (smeared r²SCAN without spin, in the double-zeta basis), it raised the repulsion by 8 to 48% at 2 to 5 eV, and moved it by up to 5% near 35 eV, and by at most 0.6% over 200 eV. So the last few eV are probably too low, and the free atom's spin needn't be the real one's.", "Some of these results are doubtful; see the notes after them."], "free_atoms_in_r²SCAN": {"Nb": {"spin": 5, "highest_filled_level_eV": -3.62}, "Os": {"spin": 4, "highest_filled_level_eV": -5.02}}, "energies_eV": [{"distance_Å": 0.35, "r²SCAN": 10444.2, "LDA": 10420.1, "PBE0": 10438.5, "ωB97M-V": 10443.4, "Hartree–Fock": 10457.6, "ZBL": 11385.9, "Kr–C": 10194.0, "Molière": 11689.9}, {"distance_Å": 0.4, "r²SCAN": 7168.2, "LDA": 7147.7, "PBE0": 7163.4, "ωB97M-V": 7167.5, "Hartree–Fock": 7178.9, "MP2": 7172.7, "CCSD(T)": 7174.8, "ZBL": 7821.3, "Kr–C": 6931.9, "Molière": 8316.2}, {"distance_Å": 0.45, "r²SCAN": 5013.2, "LDA": 4996.3, "PBE0": 5009.1, "ωB97M-V": 5012.4, "Hartree–Fock": 5021.2, "MP2": 5015.7, "CCSD(T)": 5017.5, "ZBL": 5525.5, "Kr–C": 4842.6, "Molière": 6039.7}, {"distance_Å": 0.5, "r²SCAN": 3536.3, "LDA": 3522.7, "PBE0": 3532.9, "ωB97M-V": 3535.3, "Hartree–Fock": 3540.7, "MP2": 3534.7, "CCSD(T)": 3536.7, "ZBL": 3993.1, "Kr–C": 3459.2, "Molière": 4453.6}, {"distance_Å": 0.6, "r²SCAN": 1883.6, "LDA": 1874.0, "PBE0": 1881.8, "ωB97M-V": 1883.3, "Hartree–Fock": 1888.0, "MP2": 1880.7, "CCSD(T)": 1883.0, "ZBL": 2198.2, "Kr–C": 1861.0, "Molière": 2501.2}, {"distance_Å": 0.7, "r²SCAN": 1079.8, "LDA": 1072.4, "PBE0": 1078.8, "ωB97M-V": 1079.9, "Hartree–Fock": 1085.1, "MP2": 1077.3, "CCSD(T)": 1079.7, "ZBL": 1275.7, "Kr–C": 1055.8, "Molière": 1447.9}, {"distance_Å": 0.8, "r²SCAN": 635.7, "LDA": 629.4, "PBE0": 635.0, "ωB97M-V": 635.7, "Hartree–Fock": 641.3, "MP2": 633.3, "CCSD(T)": 635.6, "ZBL": 770.0, "Kr–C": 622.2, "Molière": 856.2}, {"distance_Å": 0.9, "r²SCAN": 375.4, "LDA": 370.1, "PBE0": 374.7, "ωB97M-V": 375.3, "Hartree–Fock": 380.7, "MP2": 372.7, "CCSD(T)": 375.0, "ZBL": 479.7, "Kr–C": 376.8, "Molière": 514.4}, {"distance_Å": 1.0, "r²SCAN": 222.6, "LDA": 218.3, "PBE0": 222.2, "ωB97M-V": 222.6, "Hartree–Fock": 227.9, "MP2": 219.8, "CCSD(T)": 222.3, "ZBL": 306.8, "Kr–C": 232.8, "Molière": 313.0}, {"distance_Å": 1.1, "r²SCAN": 132.2, "LDA": 128.4, "PBE0": 131.9, "ωB97M-V": 132.3, "Hartree–Fock": 137.5, "MP2": 129.4, "CCSD(T)": 131.9, "ZBL": 200.8, "Kr–C": 146.0, "Molière": 192.3}, {"distance_Å": 1.2, "r²SCAN": 77.59, "LDA": 73.99, "PBE0": 77.32, "ωB97M-V": 77.61, "Hartree–Fock": 82.94, "MP2": 74.52, "CCSD(T)": 77.17, "ZBL": 134.2, "Kr–C": 92.62, "Molière": 119.2}, {"distance_Å": 1.3, "r²SCAN": 43.92, "LDA": 40.47, "PBE0": 43.76, "ωB97M-V": 44.08, "Hartree–Fock": 49.76, "MP2": 40.62, "CCSD(T)": 43.44, "ZBL": 91.36, "Kr–C": 59.28, "Molière": 74.37}, {"distance_Å": 1.4, "r²SCAN": 23.19, "LDA": 19.82, "PBE0": 23.15, "ωB97M-V": 23.51, "Hartree–Fock": 29.54, "MP2": 19.44, "CCSD(T)": 22.63, "ZBL": 63.29, "Kr–C": 38.22, "Molière": 46.68}, {"distance_Å": 1.5, "r²SCAN": 10.55, "LDA": 7.236, "PBE0": 10.65, "ωB97M-V": 11.07, "Hartree–Fock": 17.46, "MP2": 6.277, "CCSD(T)": 9.937, "ZBL": 44.52, "Kr–C": 24.78, "Molière": 29.46}, {"distance_Å": 1.6, "r²SCAN": 3.026, "LDA": -0.254, "PBE0": 3.265, "ωB97M-V": 3.757, "Hartree–Fock": 10.33, "MP2": -1.804, "CCSD(T)": 2.351, "ZBL": 31.76, "Kr–C": 16.15, "Molière": 18.67}, {"distance_Å": 1.8, "r²SCAN": -3.613, "LDA": -6.824, "PBE0": -3.112, "ωB97M-V": -2.424, "Hartree–Fock": 3.778, "MP2": -7.732, "CCSD(T)": -4.048, "ZBL": 16.75, "Kr–C": 6.942, "Molière": 7.583}, {"distance_Å": 2.0, "r²SCAN": -5.008, "LDA": -8.096, "PBE0": -4.415, "ωB97M-V": -3.6, "Hartree–Fock": 1.238, "MP2": -7.006, "ZBL": 9.186, "Kr–C": 3.023, "Molière": 3.119}], "closest_approach": {"about": "The turning point of a head-on collision with that energy in the centre-of-mass frame, by interpolating each method's energies.", "values": [{"energy_eV": 1, "distance_Å": {"r²SCAN": 1.64, "LDA": 1.578, "PBE0": 1.647, "ωB97M-V": 1.659, "MP2": 1.557, "CCSD(T)": 1.626, "ZBL": 2.816, "Kr–C": 2.27, "Molière": 2.259}, "formulas'_errors_in_%_of_r²SCAN's_distance": {"ZBL": 71.7, "Kr–C": 38.4, "Molière": 37.8}, "of_the_methods_but_Hartree–Fock": {"spread_in_%_of_r²SCAN's_distance": 6.3, "against_ZBL": "all stop the atoms closer together"}}, {"energy_eV": 3, "distance_Å": {"r²SCAN": 1.6, "LDA": 1.549, "PBE0": 1.605, "ωB97M-V": 1.615, "Hartree–Fock": 1.843, "MP2": 1.533, "CCSD(T)": 1.588, "ZBL": 2.399, "Kr–C": 2.002, "Molière": 2.009}, "formulas'_errors_in_%_of_r²SCAN's_distance": {"ZBL": 49.9, "Kr–C": 25.1, "Molière": 25.5}, "of_the_methods_but_Hartree–Fock": {"spread_in_%_of_r²SCAN's_distance": 5.1, "against_ZBL": "all stop the atoms closer together"}}, {"energy_eV": 10, "distance_Å": {"r²SCAN": 1.506, "LDA": 1.473, "PBE0": 1.507, "ωB97M-V": 1.512, "Hartree–Fock": 1.606, "MP2": 1.466, "CCSD(T)": 1.499, "ZBL": 1.971, "Kr–C": 1.713, "Molière": 1.738}, "formulas'_errors_in_%_of_r²SCAN's_distance": {"ZBL": 30.9, "Kr–C": 13.8, "Molière": 15.4}, "of_the_methods_but_Hartree–Fock": {"spread_in_%_of_r²SCAN's_distance": 3.0, "against_ZBL": "all stop the atoms closer together"}}, {"energy_eV": 30, "distance_Å": {"r²SCAN": 1.361, "LDA": 1.345, "PBE0": 1.361, "ωB97M-V": 1.363, "Hartree–Fock": 1.397, "MP2": 1.344, "CCSD(T)": 1.359, "ZBL": 1.617, "Kr–C": 1.456, "Molière": 1.496}, "formulas'_errors_in_%_of_r²SCAN's_distance": {"ZBL": 18.8, "Kr–C": 6.9, "Molière": 9.9}, "of_the_methods_but_Hartree–Fock": {"spread_in_%_of_r²SCAN's_distance": 1.4, "against_ZBL": "all stop the atoms closer together"}}, {"energy_eV": 100, "distance_Å": {"r²SCAN": 1.153, "LDA": 1.146, "PBE0": 1.152, "ωB97M-V": 1.153, "Hartree–Fock": 1.163, "MP2": 1.147, "CCSD(T)": 1.152, "ZBL": 1.276, "Kr–C": 1.183, "Molière": 1.237}, "formulas'_errors_in_%_of_r²SCAN's_distance": {"ZBL": 10.7, "Kr–C": 2.6, "Molière": 7.3}, "of_the_methods_but_Hartree–Fock": {"spread_in_%_of_r²SCAN's_distance": 0.6, "against_ZBL": "all stop the atoms closer together"}}, {"energy_eV": 300, "distance_Å": {"r²SCAN": 0.943, "LDA": 0.94, "PBE0": 0.942, "ωB97M-V": 0.943, "Hartree–Fock": 0.946, "MP2": 0.941, "CCSD(T)": 0.943, "ZBL": 1.005, "Kr–C": 0.947, "Molière": 1.009}, "formulas'_errors_in_%_of_r²SCAN's_distance": {"ZBL": 6.6, "Kr–C": 0.4, "Molière": 7.0}, "of_the_methods_but_Hartree–Fock": {"spread_in_%_of_r²SCAN's_distance": 0.3, "against_ZBL": "all stop the atoms closer together"}}, {"energy_eV": 1000, "distance_Å": {"r²SCAN": 0.714, "LDA": 0.713, "PBE0": 0.714, "ωB97M-V": 0.714, "Hartree–Fock": 0.715, "MP2": 0.714, "CCSD(T)": 0.714, "ZBL": 0.747, "Kr–C": 0.71, "Molière": 0.77}, "formulas'_errors_in_%_of_r²SCAN's_distance": {"ZBL": 4.6, "Kr–C": -0.6, "Molière": 7.8}, "of_the_methods_but_Hartree–Fock": {"spread_in_%_of_r²SCAN's_distance": 0.2, "against_ZBL": "all stop the atoms closer together"}}, {"energy_eV": 3000, "distance_Å": {"r²SCAN": 0.525, "LDA": 0.524, "PBE0": 0.525, "ωB97M-V": 0.525, "Hartree–Fock": 0.525, "MP2": 0.525, "CCSD(T)": 0.525, "ZBL": 0.547, "Kr–C": 0.522, "Molière": 0.568}, "formulas'_errors_in_%_of_r²SCAN's_distance": {"ZBL": 4.2, "Kr–C": -0.5, "Molière": 8.2}, "of_the_methods_but_Hartree–Fock": {"spread_in_%_of_r²SCAN's_distance": 0.1, "against_ZBL": "all stop the atoms closer together"}}]}, "momentum_transfer_cross_section": {"about": "The classical scattering integral of 1 − cos θ over the impact area, at that energy in the centre-of-mass frame, by our own quadrature. A calculated curve counts only where it's positive, so the pair's attraction is left out. The nuclear stopping is the energy that the moving atom loses to one at rest, integrated over the impact area, and so is that area times half its loss in a head-on collision. It's for the elements' mean masses, and leaves out electronic stopping.", "values": [{"energy_eV": 100, "area_Å²": {"r²SCAN": 4.69, "LDA": 4.63, "PBE0": 4.68, "ωB97M-V": 4.69, "MP2": 4.65, "CCSD(T)": 4.69, "ZBL": 5.88, "Kr–C": 4.98, "Molière": 5.38}, "formulas'_errors_in_%_of_r²SCAN's_area": {"ZBL": 25.4, "Kr–C": 6.1, "Molière": 14.6}, "nuclear_stopping": {"Nb on Os": {"energy_in_the_laboratory_eV": 149, "eV_Å²": {"r²SCAN": 308.0, "ZBL": 386.0}}, "Os on Nb": {"energy_in_the_laboratory_eV": 305, "eV_Å²": {"r²SCAN": 630.0, "ZBL": 790.0}}}}, {"energy_eV": 300, "area_Å²": {"r²SCAN": 3.23, "LDA": 3.21, "PBE0": 3.23, "ωB97M-V": 3.23, "MP2": 3.22, "CCSD(T)": 3.23, "ZBL": 3.72, "Kr–C": 3.27, "Molière": 3.66}, "formulas'_errors_in_%_of_r²SCAN's_area": {"ZBL": 15.0, "Kr–C": 1.4, "Molière": 13.4}, "nuclear_stopping": {"Nb on Os": {"energy_in_the_laboratory_eV": 447, "eV_Å²": {"r²SCAN": 636.0, "ZBL": 731.0}}, "Os on Nb": {"energy_in_the_laboratory_eV": 914, "eV_Å²": {"r²SCAN": 1300.0, "ZBL": 1500.0}}}}, {"energy_eV": 1000, "area_Å²": {"r²SCAN": 1.93, "LDA": 1.93, "PBE0": 1.93, "ωB97M-V": 1.93, "MP2": 1.93, "CCSD(T)": 1.93, "ZBL": 2.12, "Kr–C": 1.9, "Molière": 2.22}, "formulas'_errors_in_%_of_r²SCAN's_area": {"ZBL": 9.5, "Kr–C": -1.4, "Molière": 14.7}, "nuclear_stopping": {"Nb on Os": {"energy_in_the_laboratory_eV": 1488, "eV_Å²": {"r²SCAN": 1270.0, "ZBL": 1390.0}}, "Os on Nb": {"energy_in_the_laboratory_eV": 3048, "eV_Å²": {"r²SCAN": 2600.0, "ZBL": 2840.0}}}}, {"energy_eV": 3000, "area_Å²": {"r²SCAN": 1.08, "LDA": 1.08, "PBE0": 1.08, "ωB97M-V": 1.08, "MP2": 1.08, "CCSD(T)": 1.08, "ZBL": 1.17, "Kr–C": 1.07, "Molière": 1.27}, "formulas'_errors_in_%_of_r²SCAN's_area": {"ZBL": 8.6, "Kr–C": -1.2, "Molière": 17.2}, "nuclear_stopping": {"Nb on Os": {"energy_in_the_laboratory_eV": 4465, "eV_Å²": {"r²SCAN": 2130.0, "ZBL": 2310.0}}, "Os on Nb": {"energy_in_the_laboratory_eV": 9143, "eV_Å²": {"r²SCAN": 4360.0, "ZBL": 4730.0}}}}]}, "electronic_states": {"about": "In r²SCAN. The screening is the energy as a share of the bare nuclei's repulsion. The spin is the excess of electrons with one spin over those with the other, or 2S. Where S² is well over S(S + 1), the determinant mixes several spin states, and its spin needn't be the true ground state's. Other methods' spins are given where their lowest configuration's differs. A dipole is positive if the second atom's end is. The next configuration's energy is over the lowest's, and is given only where one that was run lies within 1 eV. It has to differ in its numbers of σ, π, δ or φ electrons, or of doubly filled orbitals.", "values": [{"distance_Å": 0.35, "screening": 0.0815, "electrons": "40 σ, 48 π, 24 δ, 5 φ", "spin": 1, "S²": 0.75, "highest_filled_level_eV": -4.84, "dipole_D": -0.78, "starts_tried": 18}, {"distance_Å": 0.4, "screening": 0.0639, "electrons": "42 σ, 48 π, 23 δ, 4 φ", "spin": 1, "S²": 1.19, "highest_filled_level_eV": -3.08, "dipole_D": -2.29, "next_configuration_eV": 0.34, "starts_tried": 27}, {"distance_Å": 0.45, "screening": 0.0503, "electrons": "42 σ, 50 π, 21 δ, 4 φ", "spin": 3, "S²": 3.76, "highest_filled_level_eV": -3.1, "dipole_D": -3.4, "next_configuration_eV": 0.0, "starts_tried": 31}, {"distance_Å": 0.5, "screening": 0.0394, "electrons": "43 σ, 50 π, 20 δ, 4 φ", "spin": 3, "S²": 3.75, "highest_filled_level_eV": -3.11, "dipole_D": -1.03, "next_configuration_eV": 0.15, "starts_tried": 24}, {"distance_Å": 0.6, "screening": 0.0252, "electrons": "43 σ, 50 π, 20 δ, 4 φ", "spin": 3, "S²": 3.76, "highest_filled_level_eV": -3.32, "dipole_D": -3.97, "starts_tried": 20}, {"distance_Å": 0.7, "screening": 0.0168, "electrons": "43 σ, 50 π, 20 δ, 4 φ", "spin": 3, "S²": 3.75, "highest_filled_level_eV": -3.45, "dipole_D": -5.03, "next_configuration_eV": 0.69, "starts_tried": 19}, {"distance_Å": 0.8, "screening": 0.0113, "electrons": "43 σ, 50 π, 20 δ, 4 φ", "spin": 3, "S²": 3.75, "highest_filled_level_eV": -3.34, "dipole_D": -3.58, "spin_in_other_methods": {"LDA": 1, "PBE0": 1, "ωB97M-V": 1, "MP2": 1, "CCSD(T)": 1}, "next_configuration_eV": 0.1, "starts_tried": 19}, {"distance_Å": 0.9, "screening": 0.00753, "electrons": "44 σ, 49 π, 20 δ, 4 φ", "spin": 1, "S²": 0.82, "highest_filled_level_eV": -3.36, "dipole_D": -2.88, "next_configuration_eV": 0.36, "starts_tried": 18}, {"distance_Å": 1.0, "screening": 0.00496, "electrons": "44 σ, 49 π, 20 δ, 4 φ", "spin": 1, "S²": 0.78, "highest_filled_level_eV": -3.26, "dipole_D": -3.1, "next_configuration_eV": 0.28, "starts_tried": 18}, {"distance_Å": 1.1, "screening": 0.00324, "electrons": "44 σ, 49 π, 20 δ, 4 φ", "spin": 1, "S²": 0.78, "highest_filled_level_eV": -3.21, "dipole_D": -3.27, "next_configuration_eV": 0.15, "starts_tried": 18}, {"distance_Å": 1.2, "screening": 0.00208, "electrons": "45 σ, 48 π, 20 δ, 4 φ", "spin": 1, "S²": 0.75, "highest_filled_level_eV": -3.33, "dipole_D": -1.19, "next_configuration_eV": 0.03, "starts_tried": 32}, {"distance_Å": 1.3, "screening": 0.00127, "electrons": "45 σ, 48 π, 20 δ, 4 φ", "spin": 1, "S²": 0.75, "highest_filled_level_eV": -3.39, "dipole_D": -1.2, "next_configuration_eV": 0.25, "starts_tried": 32}, {"distance_Å": 1.4, "screening": 0.000723, "electrons": "45 σ, 48 π, 20 δ, 4 φ", "spin": 1, "S²": 0.75, "highest_filled_level_eV": -3.45, "dipole_D": -1.14, "next_configuration_eV": 0.5, "starts_tried": 24}, {"distance_Å": 1.5, "screening": 0.000353, "electrons": "45 σ, 48 π, 20 δ, 4 φ", "spin": 1, "S²": 0.75, "highest_filled_level_eV": -3.52, "dipole_D": -1.05, "next_configuration_eV": 0.71, "starts_tried": 24}, {"distance_Å": 1.6, "screening": 0.000108, "electrons": "45 σ, 48 π, 20 δ, 4 φ", "spin": 1, "S²": 0.76, "highest_filled_level_eV": -3.59, "dipole_D": -0.97, "next_configuration_eV": 0.52, "starts_tried": 24}, {"distance_Å": 1.8, "screening": -0.000145, "electrons": "45 σ, 48 π, 20 δ, 4 φ", "spin": 1, "S²": 0.77, "highest_filled_level_eV": -3.64, "dipole_D": -1.59, "next_configuration_eV": 0.27, "starts_tried": 33}, {"distance_Å": 2.0, "screening": -0.000223, "electrons": "45 σ, 48 π, 20 δ, 4 φ", "spin": 1, "S²": 1.23, "highest_filled_level_eV": -3.74, "dipole_D": -2.05, "spin_in_other_methods": {"MP2": 3}, "next_configuration_eV": 0.17, "starts_tried": 32}]}, "convergence_with_the_basis": [{"distance_Å": 0.5, "r²SCAN_eV": {"double_zeta": 3558.1, "triple_zeta": 3536.3, "quadruple_zeta": 3529.3}, "triple_over_quadruple_in_%": 0.2}, {"distance_Å": 0.9, "r²SCAN_eV": {"double_zeta": 378.6, "triple_zeta": 375.4, "quadruple_zeta": 372.5}, "triple_over_quadruple_in_%": 0.8}, {"distance_Å": 1.4, "r²SCAN_eV": {"double_zeta": 23.72, "triple_zeta": 23.19, "quadruple_zeta": 22.82}, "triple_over_quadruple_in_%": 1.6}, {"distance_Å": 1.6, "r²SCAN_eV": {"double_zeta": 3.277, "triple_zeta": 3.026, "quadruple_zeta": 2.906}, "triple_over_quadruple_in_%": 4.1}], "against_VASP": {"about": "How close VASP's PAW files can come. These are other runs than those above: r²SCAN without spin and with Fermi smearing of 0.3 eV, for the pair and its atoms, so that both codes treat spin and occupations alike. The values are free energies. VASP had its PBE-made files, a cubic box of 11 Å and the stated cutoff. Its error is against PySCF with all electrons, and includes those of its frozen cores, its overlapping spheres, its cutoff and its box, and that of PySCF's basis. The box's reached 3.5% in tests with Cs, at 3 eV. VASP's error is given as a percentage only where the all-electron repulsion is over 3 eV. A null is a run that didn't converge or finish, as VASP's may not where its spheres overlap far.", "values": [{"distance_Å": 1.1, "all_electrons_eV": 128.2, "VASP_eV": {"Nb_pv and Os at 400 eV": 95.24, "Nb_sv and Os_pv at 400 eV": 129.6, "Nb_sv_GW and Os_sv_GW at 900 eV": 138.3}, "error_in_%": {"Nb_pv and Os at 400 eV": -25.7, "Nb_sv and Os_pv at 400 eV": 1.1, "Nb_sv_GW and Os_sv_GW at 900 eV": 7.9}}, {"distance_Å": 1.2, "all_electrons_eV": 73.49, "VASP_eV": {"Nb_pv and Os at 400 eV": 60.11, "Nb_sv and Os_pv at 400 eV": 80.26, "Nb_sv_GW and Os_sv_GW at 900 eV": 80.47}, "error_in_%": {"Nb_pv and Os at 400 eV": -18.2, "Nb_sv and Os_pv at 400 eV": 9.2, "Nb_sv_GW and Os_sv_GW at 900 eV": 9.5}}, {"distance_Å": 1.3, "all_electrons_eV": 39.93, "VASP_eV": {"Nb_pv and Os at 400 eV": 35.35, "Nb_sv and Os_pv at 400 eV": 46.49, "Nb_sv_GW and Os_sv_GW at 900 eV": 43.62}, "error_in_%": {"Nb_pv and Os at 400 eV": -11.5, "Nb_sv and Os_pv at 400 eV": 16.4, "Nb_sv_GW and Os_sv_GW at 900 eV": 9.3}}, {"distance_Å": 1.4, "all_electrons_eV": 19.24, "VASP_eV": {"Nb_pv and Os at 400 eV": 18.45, "Nb_sv and Os_pv at 400 eV": 23.72, "Nb_sv_GW and Os_sv_GW at 900 eV": 20.85}, "error_in_%": {"Nb_pv and Os at 400 eV": -4.1, "Nb_sv and Os_pv at 400 eV": 23.3, "Nb_sv_GW and Os_sv_GW at 900 eV": 8.3}}, {"distance_Å": 1.5, "all_electrons_eV": 6.615, "VASP_eV": {"Nb_pv and Os at 400 eV": 7.325, "Nb_sv and Os_pv at 400 eV": 9.294, "Nb_sv_GW and Os_sv_GW at 900 eV": 7.246}, "error_in_%": {"Nb_pv and Os at 400 eV": 10.7, "Nb_sv and Os_pv at 400 eV": 40.5, "Nb_sv_GW and Os_sv_GW at 900 eV": 9.5}}, {"distance_Å": 1.6, "all_electrons_eV": -0.934, "VASP_eV": {"Nb_pv and Os at 400 eV": 0.174, "Nb_sv and Os_pv at 400 eV": 0.618, "Nb_sv_GW and Os_sv_GW at 900 eV": -0.662}}, {"distance_Å": 1.8, "all_electrons_eV": -7.602, "VASP_eV": {"Nb_pv and Os at 400 eV": -6.87, "Nb_sv and Os_pv at 400 eV": -7.076, "Nb_sv_GW and Os_sv_GW at 900 eV": -7.527}}, {"distance_Å": 2.0, "all_electrons_eV": -8.938, "VASP_eV": {"Nb_pv and Os at 400 eV": -8.634, "Nb_sv and Os_pv at 400 eV": -8.751, "Nb_sv_GW and Os_sv_GW at 900 eV": -8.921}}, {"distance_Å": 2.2, "all_electrons_eV": null, "VASP_eV": {"Nb_pv and Os at 400 eV": -8.117, "Nb_sv and Os_pv at 400 eV": -8.184, "Nb_sv_GW and Os_sv_GW at 900 eV": -8.242}}, {"distance_Å": 2.4, "all_electrons_eV": -6.932, "VASP_eV": {"Nb_pv and Os at 400 eV": -6.867, "Nb_sv and Os_pv at 400 eV": -6.908, "Nb_sv_GW and Os_sv_GW at 900 eV": -6.927}}]}, "notes_on_the_results": {"doubts": ["CCSD(T) isn't given at 2 Å, where it probably missed its lowest state.", "At 1.8 Å a coupled-cluster amplitude is over 0.25, so one determinant describes the pair poorly, and MP2 and CCSD(T) are less sure there.", "At 1.4, 1.5, 1.6, 1.8 Å MP2 is over 1.5 eV and over 10% from CCSD(T), so its second order isn't enough there."]}, "run_times": ["a free atom's levels in PySCF, in r²SCAN and then Hartree–Fock, to choose its frozen core, 2 runs (1 atoms): 13 to 20 s each on 16 vCPUs (AMD EPYC).", "all-electron runs of a free atom in PySCF: a search of its configurations in r²SCAN, and then LDA, PBE0, ωB97M-V, Hartree–Fock, MP2 and CCSD(T), 2 runs (1 atoms): 170 to 469 s each on 16 vCPUs (AMD EPYC, Intel Xeon).", "all-electron runs of the pair at each distance in PySCF: a search of its configurations in r²SCAN, and then LDA, PBE0, ωB97M-V, Hartree–Fock, MP2 and CCSD(T) (2 atoms): 20,725 s on 32 vCPUs (AMD EPYC).", "a search of the pair's configurations, in all-electron Hartree–Fock in PySCF (2 atoms): 5,189 s on 32 vCPUs (AMD EPYC).", "all-electron runs of a free atom in PySCF, from each high-spin filling of its s and d orbitals: r²SCAN, LDA, PBE0, ωB97M-V, Hartree–Fock, MP2 and CCSD(T), 2 runs (1 atoms): 182 to 828 s each on 16 vCPUs (AMD EPYC).", "all-electron r²SCAN single points without spin in PySCF, of the pair and its atoms (2 atoms): 547 s on 16 vCPUs (AMD EPYC)."]}